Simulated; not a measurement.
{"formula": "VOF3", "space_group": "P2_1/c", "property": "band gap", "method": {"name": "HSE06, without phonons or spin–orbit coupling, but for the values that name the coupling", "program": "dft"}, "notes": ["HSE06's band edges were sought on its k-mesh, at points where the ground state's bands lie at or near their edges, and where its own levels pointed to a narrower gap. So a place that symmetry doesn't fix is usually taken from those bands, and is only rough.", "Coordinates of k are in the reciprocal axes of the conventional cell.", "The remaining notes are on the crystal's structure and ground state.", "A crystal with this formula and space group has been made, but this one began from another, predicted structure, and needn't have the same arrangement of atoms."], "caution": "The crystal's structure or ground state is in some doubt; see the notes after the results.", "values": {"band_gap_eV": 4.47, "gap_type": "indirect", "valence_top_at": "Γ", "conduction_bottom_at": "zone-boundary point k = (0.5, 0, 0)", "least_direct_gap_eV": 4.55, "least_direct_gap_at": "near k = (0.25, 0, −0.67)", "band_gap_with_spin_orbit_eV": 4.47}, "structure": {"cell": {"a": 4.445, "b": 4.615, "c": 12.295, "beta": 111.15}, "sites": [["V", "4e", 0.1979, 0.2038, 0.1772], ["O", "4e", 0.4583, 0.5513, 0.694], ["F", "4e", 0.067, 0.0791, 0.2975], ["F", "4e", 0.1521, 0.578, 0.4256], ["F", "4e", 0.2897, 0.0632, 0.584]], "relaxed_in": "r²SCAN+rVV10", "starting_structure": "a calculated one from the Materials Project"}, "ground_state": {"method": "r²SCAN+rVV10", "program": "dft", "energy_above_hull_meV_per_atom": 33, "band_gap_eV": 3.18, "magnetic_order": "none"}, "notes_on_the_results": {"notes": ["Spin–orbit coupling doesn't change the gap in r²SCAN on this structure, and so is taken not to change HSE06's.", "The remaining notes are on the crystal's structure and ground state.", "The crystal lies 33 meV per atom above another structure of this formula, one from our own calculations in space group P2_1/c too but with its atoms arranged differently."], "on_the_method": {"known_error": "In our tests on 35 oxides of early transition metals to which it gave over 4 eV, HSE06's gap was always wider than the measured one, mostly an edge of absorption, by 1.0 eV on average."}}, "run_times": {"this_property": ["HSE06 single point with band energies (20 atoms, 30 k-points, bands at 8 k-points): 26 s on 16 vCPUs (AMD EPYC).", "r²SCAN single point (20 atoms, 40 k-points): 10 s on 4 vCPUs (AMD EPYC).", "r²SCAN single point (20 atoms, 168 k-points): 8 s on 16 vCPUs (AMD EPYC).", "r²SCAN single point with band energies (20 atoms, 40 k-points, bands at 109 k-points): 13 s on 16 vCPUs (AMD EPYC).", "r²SCAN single point with band energies, 2 runs (20 atoms, 40 k-points): 14 s (bands at 20 k-points) and 16 s (bands at 32 k-points) on 4 vCPUs (AMD EPYC).", "r²SCAN+SOC single point with band energies (20 atoms, 40 k-points, with a search for the band edges over many further k-points): 18 s on 16 vCPUs (AMD EPYC).", "Together these used 20 vCPU-minutes.", "Of these, the runs added for a study of the band edges with spin–orbit coupling (methods run: r²SCAN, r²SCAN+SOC) used 13 vCPU-minutes.", "A calculation may also rest on runs that weren't added for it."]}}